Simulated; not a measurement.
{"formula": "Sr4Cu3Ag", "space_group": "Pmm2", "property": "optical response and colour of a metal", "method": {"name": "r²SCAN", "program": "dft", "known_error": "In our tests on 21 metals, its reflectance near 633 nm missed the measured one by 4 percentage points in the median, but by 19 to 28 in copper, TiN and AuAl₂, and in an earlier test by 38 in VN."}, "notes": ["The spectrum is that of independent particles, without local fields or spin–orbit coupling. The free electrons' damping isn't calculated, but taken as 0.1 eV. The transitions between bands are smeared by 0.1 eV, and their lifetimes, which would smooth peaks and dips, are left out.", "A reflectance is a flat surface's at normal incidence, and the colour is that of its mirror reflection in daylight. They and ε are means over polarisations. The film is free-standing and has that mean ε, and the sunlight is AM1.5G. The sphere is far smaller than the wavelength, and a value for a range is a mean over photon energy. The dip is the lowest clear local minimum from 390 to 750 nm, and its place is only rough.", "r²SCAN puts the filled d bands of Cu too high, so any transitions from them begin too low, in a true metal by some tenths of an eV.", "The lowest plasmon is taken as the first energy at which ε₁ rises through zero with an ε₂ under 2, or under 5 if that zero is sharp. The strongest peak of energy loss can lie far higher."], "structure": {"cell": {"a": 4.479, "b": 4.48, "c": 11.609}, "sites": [["Sr", "1a", 0, 0, 0], ["Sr", "1b", 0, 0.5, 0.4982], ["Sr", "1c", 0.5, 0, 0.7145], ["Sr", "1d", 0.5, 0.5, 0.2238], ["Cu", "1a", 0, 0, 0.3116], ["Cu", "1b", 0, 0.5, 0.7957], ["Cu", "1c", 0.5, 0, 0.4099], ["Ag", "1d", 0.5, 0.5, 0.919]], "relaxed_in": "r²SCAN", "starting_structure": "a calculated one from the Alexandria database"}, "values": {"unscreened_plasma_energy_of_free_electrons_eV": 4.15, "least_unscreened_plasma_energy_over_polarisations_eV": 3.11, "polarisation_of_plasmon_and_onset": "along a", "lowest_plasmon_eV": 5.24, "interband_onset_eV": null, "reflectance_percent": {"450 nm": 51, "550 nm": 64, "633 nm": 65, "650 nm": 65}, "permittivity_at_633_nm": {"ε1": -9.3, "ε2": 11}, "dip_in_reflectance": {"wavelength_nm": 400, "reflectance_percent": 42}, "interband_ε2": {"0.5 eV": 23, "0.75 eV": 42, "1 eV": 26, "1.25 eV": 17, "1.5 eV": 14, "2 eV": 10, "3 eV": 4.4, "5 eV": 1.8}, "plasmonic_quality_−ε1/ε2_at_633_nm": 0.82, "colour_CIELAB": {"L*": 83, "a*": -2, "b*": 11, "C*": 11}, "sunlight_absorbed_by_an_opaque_piece_percent": 37, "daylight_through_a_10_nm_film_percent": 45, "width_of_hyperbolic_range_eV": 0.0, "absorption_of_a_small_sphere_in_water_um2_per_um3": {"400 to 700 nm": 39, "700 to 1350 nm": 7.4}, "mean_interband_ε2_from_800_to_2500_nm": 25}, "ground_state": {"method": "r²SCAN", "program": "dft", "energy_above_hull_meV_per_atom": 42, "magnetic_order": "none"}, "notes_on_the_results": {"notes": ["The free electrons' plasma energy is 4.15 eV (5.0 along a, 4.1 along b and 3.1 along c). The plasmon is given for light polarised along a, where the crystal conducts best. With the transitions between bands, the lowest plasmon lies at 5.24 eV, where that polarisation's ε₁ rises through zero and ε₂, with the free electrons' part, is 1.3. By axis, the lowest plasmons are: 5.24 eV along a, 7.69 eV (a zero at 3.08 eV is too damped) along b and 6.30 eV (a zero at 0.55 eV is too damped) along c.", "Up to 8 eV, the mean ε₂ of the transitions between bands has a local peak of 43 at 0.8 eV. For light polarised along a, the ε₂ of the transitions between bands is already over 1 at 0.3 eV, the lowest energy that is looked at, so no onset is given. A clear window, in which it stays under 1 just above the plasmon, is looked for only where the plasmon lies under 5 eV.", "At 633 nm, by axis, ε is −13 + 11i along a, −6.6 + 8.6i along b and −8.7 + 15i along c. Depending on the polarisation, it reflects 72% along a, 61% along b and 63% along c, a contrast of 11 points.", "Between 0.5 and 5 eV, a small sphere of it in water absorbs with its most prominent peak at 4.28 eV, where its cross-section for each volume is 128 μm² per μm³ and ε is −2.3 + 2.0i for the polarisation that absorbs most. The sphere's plasmon needs ε₁ near −3.5 and a small ε₂.", "From 6.23 eV to 7.69 eV, ε₁ is negative for one polarisation and positive for another, and that is the widest of several such stretches. But to count as hyperbolic it has to be larger in size than ε₂ in both, and no such range is 0.05 eV wide. Within that stretch it comes nearest at 7.44 eV, where ε is 0.30 + 1.3i along a, −0.19 + 1.7i along b and 0.22 + 1.3i along c."]}, "run_times": {"this_property": ["r²SCAN single point with independent-particle optics (8 atoms, 288 k-points, 144-point k-mesh for the optics, 144 bands, k·p interpolation between the k-points): 2.3 min on 4 vCPUs (AMD EPYC)."]}}